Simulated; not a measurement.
{"formula": "Cs4BiPa3O12", "space_group": "Im-3m", "property": "refractive index and optical absorption", "method": {"name": "r²SCAN by independent particles, moved to HSE06's gap, without excitons, local fields, phonons or spin–orbit coupling", "program": "dft", "known_error": "In our tests on 54 crystals with direct gaps over 1.2 eV, it missed the refractive index measured below the gap by 3% on average, while Abbe numbers were about a quarter too high, and absorption near the edge was often only half the measured."}, "notes": ["If p, d or f levels of Bi and Pa form a band edge, spin–orbit coupling mixes them, which can brighten a weak or forbidden transition, though not one that parity forbids. r²SCAN misplaces the f levels of Pa, so the transitions from or to them are unreliable.", "The onsets share the error of HSE06's gap. In our three tests on gaps that end in an empty f level, HSE06 without spin–orbit coupling lay 0 to 1.1 eV above the measured optical gap.", "The remaining notes are on the crystal's structure and ground state.", "Few compounds of Pa have been made, so a missing competing phase is likelier than usual.", "The ground state's two gaps alone don't show whether spin–orbit coupling has inverted the bands.", "Where empty 5f levels set the gap, that in r²SCAN can be far narrower than a hybrid functional's, and we haven't tested it against measurement.", "With spin–orbit coupling a gap in r²SCAN is usually too narrow, unless the bands are inverted, so it needn't be nearer the real one than the gap without."], "caution": "Some of these results are doubtful; see the notes after them.", "structure": {"cell": {"a": 8.792}, "sites": [["Cs", "8c", 0.25, 0.25, 0.25], ["Bi", "2a", 0, 0, 0], ["Pa", "6b", 0, 0.5, 0.5], ["O", "12d", 0.25, 0, 0.5], ["O", "12e", 0.2483, 0, 0]], "relaxed_in": "r²SCAN", "starting_structure": "a calculated one from the Alexandria database"}, "values": {"refractive_index_at_long_wavelengths": 2.17, "electronic_permittivity": 4.7, "refractive_index_at_589_nm": 2.29, "abbe_number": null, "onset_of_direct_absorption_at_1_per_μm_eV": 2.64, "onset_above_band_gap_eV": 0.37, "onset_of_direct_absorption_at_10_per_μm_eV": 2.93, "direct_absorption_at_589_nm_per_μm": 0, "efficiency_of_an_ideal_solar_cell_0.5_μm_thick_by_direct_absorption_percent": 10.3}, "ground_state": {"method": "r²SCAN", "program": "dft", "energy_above_hull_meV_per_atom": 19, "magnetic_order": "none"}, "notes_on_the_results": {"notes": ["Every transition is moved up by 0.91 eV, which makes the least direct gap 2.27 eV, as in HSE06. That is also its band gap. The calculated cell is nearly 4 copies of a smaller one, whose bands it folds together, so the least direct gap here may be an indirect gap of that smaller cell.", "The transition across r²SCAN's least direct gap, at Γ in this cell's folded zone, is weak: its Kane energy 2|p|²/m is 0.11 eV, as a mean over polarisations. That is summed over the 3 transitions within about 0.03 eV of the lowest. The first transition at that point whose mean Kane energy is 1 eV or more lies 0.56 eV higher.", "Direct absorption that is under 1 per μm, but can still matter in a thick piece, begins at the least direct gap of 2.27 eV.", "Up to 9 eV, the mean ε₂, smoothed by 0.1 eV, has 5 peaks, of which the lowest in energy and the most prominent are 2.0 at 3.1 eV, 1.4 at 4.1 eV, 4.6 at 5.5 eV and 3.6 at 7.9 eV.", "The index rises by 0.1463 from 656 to 486 nm, for an Abbe number of 8.8, which doesn't count, since the crystal absorbs at or near those wavelengths.", "Sunlight (AM1.5G) offers 9.4 mA/cm² above the band gap of 2.27 eV, of which a film 500 nm thick on a mirror, with no reflection at its front, absorbs 5.7. With only the radiative loss of a perfect absorber with that gap, a film's efficiency would be 10.3%.", "Spin–orbit coupling, which is left out, narrows the band gap by 0.27 eV, and may move the onsets by as much. The absorption at 589 nm could then be much stronger."]}, "run_times": {"this_property": ["HSE06 single point (20 atoms, 4×4×4 k-mesh): 47 s on 16 vCPUs (Intel Xeon).", "r²SCAN single point with independent-particle optics (20 atoms, 4×4×4 k-mesh, 186 bands, k·p interpolation between the k-points): 1.8 min on 4 vCPUs (Intel Xeon).", "r²SCAN single point with independent-particle optics (20 atoms, 4×4×4 k-mesh, 1 k-point for the optics, 63 empty bands): 36 s on 4 vCPUs (Intel Xeon).", "Together these used 22 vCPU-minutes."]}}